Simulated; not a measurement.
{"formula": "Sr8AsP3Br4", "space_group": "R-3m", "property": "refractive index and optical absorption", "method": {"name": "r²SCAN+rVV10 by independent particles, moved to HSE06's gap, without excitons, local fields, phonons or spin–orbit coupling", "program": "dft", "known_error": "In our tests on 54 crystals with direct gaps over 1.2 eV, it missed the refractive index measured below the gap by 3% on average, while Abbe numbers were about a quarter too high, and absorption near the edge was often only half the measured."}, "notes": ["The onsets share the error of HSE06's gap. In our tests on 150 semiconductors to which it gave 1 to 4 eV, HSE06 missed the measured gap by 0.3 eV on average, and was up to about 1 eV too narrow in ionic ones.", "The remaining notes are on the crystal's structure and ground state.", "The gap in r²SCAN+rVV10 is typically 20 to 30% too narrow, by our tests."], "structure": {"cell": {"a": 8.934, "c": 21.962}, "sites": [["Sr", "6c", 0, 0, 0.2632], ["Sr", "18h", 0.165, 0.835, 0.5961], ["As", "3a", 0, 0, 0], ["P", "9e", 0.5, 0, 0], ["Br", "3b", 0, 0, 0.5], ["Br", "9d", 0.5, 0, 0.5]], "relaxed_in": "r²SCAN+rVV10", "starting_structure": "a calculated one from the Alexandria database"}, "values": {"refractive_index_at_long_wavelengths": 2.27, "electronic_permittivity": 5.16, "refractive_index_at_589_nm": 2.56, "refractive_index_at_589_nm_by_polarisation": {"across c": 2.6, "along c": 2.48}, "birefringence_at_long_wavelengths": 0.02, "birefringence_at_589_nm": 0.118, "abbe_number": null, "onset_of_direct_absorption_at_1_per_μm_eV": 2.3, "onset_above_band_gap_eV": 0.16, "onset_of_direct_absorption_at_10_per_μm_eV": 2.63, "direct_absorption_at_589_nm_per_μm": 0, "efficiency_of_an_ideal_solar_cell_0.5_μm_thick_by_direct_absorption_percent": 16.1}, "ground_state": {"method": "r²SCAN+rVV10", "program": "dft", "energy_above_hull_meV_per_atom": 1, "magnetic_order": "none"}, "notes_on_the_results": {"notes": ["Every transition is moved up by 0.44 eV, which makes the least direct gap 2.15 eV, as in HSE06. That is also its band gap. The calculated cell is nearly 4 copies of a smaller one, whose bands it folds together, so the least direct gap here may be an indirect gap of that smaller cell.", "The transition across r²SCAN+rVV10's least direct gap, at Γ in this cell's folded zone, is weak: its Kane energy 2|p|²/m is 0.14 eV, as a mean over polarisations (0.21 across c and 0.00 along c). Several states lie at each end, and the Kane energy is summed over those at one end. The first transition at that point whose mean Kane energy is 1 eV or more lies 0.16 eV higher.", "Some polarisation reaches 1 per μm at 2.29 eV, and at 2.50 eV all of them do, a spread of 0.21 eV. By axis, it is first reached at 2.29 eV across c and 2.50 eV along c.", "Up to 9 eV, the mean ε₂, smoothed by 0.1 eV, has peaks of 6.4 at 4.3 eV, 5.1 at 6.2 eV, 5.4 at 7.1 eV and 4.3 at 8.2 eV.", "The mean index rises by 0.3398 from 656 to 486 nm, for an Abbe number of 4.6, which doesn't count, since the crystal absorbs at or near those wavelengths.", "Sunlight (AM1.5G) offers 11.6 mA/cm² above the band gap of 2.15 eV, of which a film 500 nm thick on a mirror, with no reflection at its front, absorbs 9.5. With only the radiative loss of a perfect absorber with that gap, a film's efficiency would be 16.1%."]}, "run_times": {"this_property": ["HSE06 single point with band energies (16 atoms, 3×3×3 k-mesh, bands at 3 k-points): 65 s on 16 vCPUs (Intel Xeon).", "r²SCAN+rVV10 single point with independent-particle optics (16 atoms, 50 k-points, 197 bands, k·p interpolation between the k-points): 2.9 min on 4 vCPUs (Intel Xeon).", "r²SCAN+rVV10 single point with independent-particle optics (16 atoms, 50 k-points, 1 k-point for the optics, 71 empty bands): 64 s on 4 vCPUs (Intel Xeon).", "Together these used 33 vCPU-minutes."]}}